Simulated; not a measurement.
{"material": "amorphous SiO₂/largely crystalline HfO₂ with an oxide layer of 50% Mo and 50% Ta", "family": "dipole layers between amorphous silica and largely crystalline hafnia", "design": {"dopant": "Mo", "codopant": "Ta", "share": 50}, "added_cations_1e14_per_cm2": {"Mo": 3.63, "Ta": 3.63}, "method": "Learned potentials made this structure. NEP89 quenched the two films, and PET-MAD relaxed them, and then, with every mass set to 25 u, melted the middle of the stack at 5000 K, held it at 3200 K for 4.5 ps, cooled it to 1400 K in 9 ps and then to 100 K, and relaxed it. r²SCAN at 500 eV (PAW, Γ point, dipole correction) then relaxed it for up to 12 steps, towards 0.12 eV/Å. Atoms tagged 0 stayed where the potentials put them, and those tagged 2 moved as one body. The undoped stacks' and crystalline oxides' values were calculated beforehand in the DFT code, with the same PAW files. A threshold shift is the vacuum step of a blank, which is the same stack with a layer of HfO₂, less this stack's.", "check_against_measurements": "This method missed its check: for six elements, differences between mean shifts were 0.32 V off, where 0.25 was allowed and predicting no change gives 0.44. That supports a large change's direction, and not its size. The other quantities are unchecked. No measured shift was compared for Mo.", "limits": "There is no silicon channel, gate metal or fixed charge, and the layer was put at the interface by hand. The potentials have no explicit long-range electrostatics. PET-MAD's energies favour large dipoles more than r²SCAN's do, so it probably exaggerates differences between layers. The slab's free faces can set its gap. The melt's height is fixed by an assumed volume for each oxide, which the added thickness mostly repeats.", "note": "This is one small glass. Its step scatters from glass to glass by 0.6 to 1.2 V, depending on the layer, so only the mean of many is a prediction. A state's shares are as the DFT code divides it among the atoms, and another division would give other shares.", "zero_of_the_shifts": "The blank only adds HfO₂ to HfO₂, which should shift nothing, yet its vacuum step lies 0.26 ± 0.05 V from that of the stack with no layer, for an unknown cause. So the zero of these shifts is unsure by about that much, and those from the blank were mostly more negative than the measured ones.", "threshold_shift_of_all_cells_V": {"mean": -0.344, "standard_error": 0.074, "cells": 125, "mean_from_the_stack_with_no_layer": -0.078}, "r2SCAN": {"vacuum_step_hafnia_less_silica_eV": -2.564, "slab_gap_eV": 2.891, "highest_filled_state_shares": {"O": 0.95, "Si": 0.02, "Hf": 0.0, "Mo": 0.01, "Ta": 0.01}, "lowest_empty_state_shares": {"O": 0.37, "Si": 0.02, "Hf": 0.0, "Mo": 0.55, "Ta": 0.06}, "threshold_shift_V": 0.947, "largest_force_left_eV_per_angstrom": 0.092, "dopants": {"Mo": {"effective_coordination_number": 3.97, "oxygen_bond_angstrom": 1.791, "share_of_its_oxygens_on_Si": 0.33, "share_of_its_oxygens_on_Hf": 0.17}, "Ta": {"effective_coordination_number": 5.29, "oxygen_bond_angstrom": 1.941, "share_of_its_oxygens_on_Si": 0.24, "share_of_its_oxygens_on_Hf": 0.48}}, "Si_O_Si_bridges": 40, "oxygens_on_one_Si": 16, "O_O_bonds": 0}, "structure_from_the_learned_potentials": {"cell_angstrom": [10.5, 10.5, 30.0], "elements": "O O O O Si O Si O O O O O Si O O Si Si Si O Si Si O O O Si O Si O O Si O O O Si O O O O O Si Si O O Si O O O O O Si Si O O O O O O Si Si O Si O O O Si Si O O Si O O Si O O Hf Hf O O O O O O O O O Hf Hf O Hf O Hf Hf Hf Hf O O Hf O Hf O O O O O O O O Hf Hf O Hf Hf Hf O O O Hf O O O O O O Hf O Hf O O O O O O Hf Hf O O O Hf O O O O Hf Hf O O O Mo O O O O Mo O Ta O O O O O Mo O O O O Ta Mo O O O O Ta Ta O", "tags": "101100001101111010111001000011101101111100010001011101000000111001010010112112121122211212111222212212111212222211222221211211111212212111122212111111111111111111111111111111", "positions_angstrom": [[3.226, 8.324, 9.965], [8.443, 6.073, 7.67], [8.434, 6.006, 12.418], [6.586, 7.405, 11.359], [9.724, 2.888, 8.151], [2.887, 0.908, 7.856], [4.263, 3.494, 6.823], [10.034, 6.24, 5.66], [0.732, 9.193, 9.964], [9.491, 0.861, 11.531], [4.219, 4.968, 6.156], [9.969, 6.482, 10.274], [3.723, 1.75, 9.031], [4.596, 6.061, 10.301], [1.077, 9.383, 15.914], [7.697, 0.242, 5.681], [9.224, 10.15, 12.548], [8.454, 5.959, 6.037], [6.995, 1.602, 10.799], [1.492, 8.508, 17.183], [5.463, 6.257, 11.612], [3.634, 6.554, 8.018], [2.22, 6.694, 5.854], [2.81, 7.568, 14.579], [1.938, 1.7, 6.769], [7.77, 4.581, 5.446], [6.352, 8.117, 5.94], [4.83, 7.526, 5.796], [7.798, 5.122, 9.964], [5.989, 0.454, 10.297], [8.489, 3.357, 11.77], [3.028, 2.708, 6.067], [8.916, 8.769, 8.764], [9.106, 5.641, 9.133], [8.655, 2.882, 6.964], [9.146, 2.035, 9.377], [6.396, 4.386, 16.128], [10.403, 9.956, 13.567], [3.343, 1.965, 10.59], [8.554, 1.995, 10.868], [7.491, 9.409, 8.324], [9.236, 10.458, 5.237], [0.541, 7.594, 7.755], [2.029, 8.934, 10.869], [6.641, 9.567, 5.208], [3.904, 3.24, 8.416], [10.012, 4.357, 8.786], [6.822, 9.714, 9.743], [6.643, 8.289, 7.523], [3.304, 6.718, 9.598], [7.751, 4.78, 11.547], [6.183, 4.828, 11.967], [7.672, 0.173, 7.315], [1.993, 6.072, 10.295], [0.144, 10.117, 7.522], [0.609, 8.67, 5.353], [5.844, 3.1, 6.652], [0.024, 8.908, 8.603], [0.727, 7.261, 6.154], [7.322, 1.73, 5.129], [3.396, 6.353, 13.756], [8.846, 8.732, 11.843], [2.404, 5.441, 12.861], [1.306, 0.767, 5.597], [0.179, 10.134, 5.892], [7.858, 7.554, 12.34], [0.671, 2.4, 7.57], [2.734, 2.666, 13.168], [3.73, 6.478, 6.421], [7.495, 7.1, 5.394], [5.13, 0.953, 9.039], [7.357, 3.101, 6.035], [2.554, 3.501, 19.234], [2.232, 1.488, 20.656], [7.372, 6.987, 24.443], [1.116, 3.485, 20.731], [0.385, 4.359, 11.808], [8.52, 1.737, 24.871], [3.848, 5.099, 14.799], [8.846, 3.488, 23.058], [7.538, 1.746, 21.202], [10.197, 8.771, 21.183], [3.27, 5.234, 24.869], [0.872, 3.484, 22.865], [0.833, 8.736, 24.824], [0.95, 10.402, 20.788], [3.716, 8.547, 19.416], [8.521, 8.735, 24.871], [6.436, 3.555, 20.78], [6.121, 3.489, 22.858], [1.686, 9.159, 14.034], [3.863, 1.895, 19.56], [0.87, 6.979, 20.63], [7.372, 3.487, 24.445], [3.276, 8.741, 24.868], [6.08, 8.738, 24.812], [4.712, 8.739, 23.338], [7.154, 5.82, 18.378], [9.964, 8.738, 23.349], [3.275, 1.738, 24.867], [7.566, 5.269, 20.819], [3.591, 3.487, 23.05], [3.069, 2.732, 15.89], [1.108, 6.948, 16.656], [2.189, 5.207, 21.093], [3.596, 6.988, 23.058], [2.287, 8.923, 20.772], [4.711, 1.739, 23.338], [7.375, 10.486, 24.444], [0.831, 1.739, 24.826], [9.963, 1.738, 23.35], [2.125, 3.486, 24.448], [6.289, 10.414, 20.682], [10.127, 0.336, 19.267], [8.844, 6.99, 23.053], [6.075, 5.238, 24.815], [2.125, 6.987, 24.449], [6.122, 6.986, 22.857], [0.874, 6.99, 22.864], [4.996, 5.218, 21.219], [3.595, 10.49, 23.051], [9.637, 6.938, 19.395], [4.692, 0.008, 19.288], [2.13, 10.487, 24.45], [7.434, 2.06, 15.392], [6.4, 6.94, 20.766], [0.615, 8.755, 18.527], [10.202, 1.753, 21.291], [5.0, 1.748, 21.195], [0.827, 5.242, 24.816], [2.42, 6.848, 19.305], [8.518, 5.24, 24.868], [4.709, 5.237, 23.34], [3.629, 5.221, 19.634], [6.079, 1.74, 24.812], [5.07, 8.74, 21.209], [10.198, 3.252, 19.279], [9.019, 5.013, 19.136], [5.009, 6.979, 19.305], [8.848, 10.487, 23.058], [0.874, 10.486, 22.869], [6.123, 10.486, 22.858], [9.1, 8.977, 19.039], [9.959, 5.24, 23.344], [3.031, 8.818, 17.591], [3.078, 0.021, 13.859], [10.243, 5.149, 21.037], [0.721, 5.987, 11.816], [2.324, 10.375, 11.489], [7.831, 0.222, 13.278], [7.357, 8.063, 13.801], [8.292, 8.828, 17.247], [5.844, 5.586, 17.144], [8.827, 6.921, 15.539], [7.407, 8.208, 15.694], [6.416, 9.937, 15.509], [5.078, 3.487, 19.305], [9.699, 5.028, 17.17], [5.221, 1.635, 13.683], [4.678, 6.799, 12.911], [2.613, 3.724, 14.61], [5.074, 0.076, 11.579], [4.167, 5.214, 17.563], [7.475, 8.599, 20.369], [0.954, 4.308, 15.071], [10.421, 5.916, 15.699], [6.645, 0.913, 14.458], [1.622, 8.033, 12.151], [7.761, 3.247, 19.171], [7.696, 0.298, 19.192], [5.919, 7.208, 16.219], [3.59, 1.028, 12.326], [8.857, 1.769, 19.794], [0.189, 6.429, 13.602]]}, "structure_after_r2SCAN": {"cell_angstrom": [10.5, 10.5, 30.0], "elements": "O O O O Si O Si O O O O O Si O O Si Si Si O Si Si O O O Si O Si O O Si O O O Si O O O O O Si Si O O Si O O O O O Si Si O O O O O O Si Si O Si O O O Si Si O O Si O O Si O O Hf Hf O O O O O O O O O Hf Hf O Hf O Hf Hf Hf Hf O O Hf O Hf O O O O O O O O Hf Hf O Hf Hf Hf O O O Hf O O O O O O Hf O Hf O O O O O O Hf Hf O O O Hf O O O O Hf Hf O O O Mo O O O O Mo O Ta O O O O O Mo O O O O Ta Mo O O O O Ta Ta O", "tags": "101100001101111010111001000011101101111100010001011101000000111001010010112112121122211212111222212212111212222211222221211211111212212111122212111111111111111111111111111111", "positions_angstrom": [[3.21, 8.215, 10.057], [8.443, 6.073, 7.67], [8.386, 5.967, 12.308], [6.537, 7.33, 11.231], [9.724, 2.888, 8.151], [2.887, 0.908, 7.856], [4.263, 3.494, 6.823], [10.034, 6.24, 5.66], [0.79, 9.261, 9.929], [9.454, 0.827, 11.536], [4.219, 4.968, 6.156], [9.926, 6.444, 10.244], [3.707, 1.733, 9.027], [4.536, 5.919, 10.29], [1.001, 9.223, 15.83], [7.697, 0.242, 5.681], [9.174, 10.089, 12.512], [8.454, 5.959, 6.037], [6.982, 1.583, 10.826], [1.348, 8.145, 16.951], [5.436, 6.175, 11.563], [3.634, 6.554, 8.018], [2.22, 6.694, 5.854], [2.78, 7.611, 14.415], [1.938, 1.7, 6.769], [7.77, 4.581, 5.446], [6.352, 8.117, 5.94], [4.83, 7.526, 5.796], [7.759, 5.037, 9.91], [5.98, 0.446, 10.294], [8.491, 3.328, 11.77], [3.028, 2.708, 6.067], [8.919, 8.773, 8.784], [9.062, 5.6, 9.106], [8.655, 2.882, 6.964], [9.139, 2.034, 9.378], [6.103, 3.965, 15.367], [10.358, 9.87, 13.514], [3.228, 1.741, 10.576], [8.544, 1.97, 10.862], [7.491, 9.409, 8.324], [9.236, 10.458, 5.237], [0.541, 7.594, 7.755], [1.972, 8.811, 10.906], [6.641, 9.567, 5.208], [3.904, 3.24, 8.416], [10.012, 4.357, 8.786], [6.808, 9.709, 9.737], [6.643, 8.289, 7.523], [3.294, 6.644, 9.58], [7.713, 4.713, 11.496], [6.155, 4.753, 11.937], [7.672, 0.173, 7.315], [1.951, 5.971, 10.184], [0.144, 10.117, 7.522], [0.609, 8.67, 5.353], [5.844, 3.1, 6.652], [0.024, 8.908, 8.603], [0.727, 7.261, 6.154], [7.322, 1.73, 5.129], [3.348, 6.338, 13.674], [8.802, 8.706, 11.735], [2.392, 5.395, 12.777], [1.306, 0.767, 5.597], [0.179, 10.134, 5.892], [7.828, 7.504, 12.183], [0.671, 2.4, 7.57], [2.919, 2.721, 12.975], [3.73, 6.478, 6.421], [7.495, 7.1, 5.394], [5.145, 0.997, 9.045], [7.357, 3.101, 6.035], [2.393, 2.839, 18.948], [2.052, 0.811, 20.342], [7.203, 6.332, 24.14], [0.933, 2.847, 20.416], [0.432, 4.2, 11.564], [8.351, 1.082, 24.567], [3.737, 5.144, 14.798], [8.677, 2.833, 22.754], [7.361, 1.128, 20.922], [10.017, 8.126, 20.887], [3.101, 4.578, 24.565], [0.703, 2.829, 22.562], [0.664, 8.081, 24.52], [0.811, 9.709, 20.453], [3.556, 7.869, 19.15], [8.352, 8.08, 24.568], [6.271, 2.933, 20.459], [5.952, 2.834, 22.555], [1.683, 9.214, 13.934], [3.689, 1.21, 19.258], [0.729, 6.316, 20.312], [7.203, 2.832, 24.141], [3.107, 8.085, 24.564], [5.91, 8.083, 24.509], [4.543, 8.084, 23.034], [7.017, 5.011, 17.757], [9.794, 8.082, 23.045], [3.106, 1.082, 24.563], [7.359, 4.687, 20.365], [3.422, 2.832, 22.746], [3.091, 2.621, 15.69], [0.839, 6.679, 16.314], [2.02, 4.566, 20.76], [3.427, 6.332, 22.754], [2.139, 8.212, 20.547], [4.542, 1.084, 23.034], [7.206, 9.83, 24.141], [0.662, 1.083, 24.522], [9.794, 1.083, 23.046], [1.956, 2.83, 24.144], [6.108, 9.786, 20.389], [9.944, -0.276, 18.982], [8.675, 6.335, 22.749], [5.906, 4.583, 24.512], [1.956, 6.332, 24.145], [5.953, 6.33, 22.553], [0.705, 6.335, 22.56], [4.824, 4.561, 20.92], [3.426, 9.835, 22.747], [9.505, 6.31, 19.055], [4.544, -0.65, 19.002], [1.961, 9.831, 24.146], [7.313, 1.63, 15.681], [6.212, 6.327, 20.496], [0.556, 8.241, 18.393], [10.028, 1.12, 20.989], [4.818, 1.08, 20.902], [0.658, 4.586, 24.513], [2.286, 6.188, 18.976], [8.348, 4.585, 24.564], [4.54, 4.581, 23.036], [3.492, 4.548, 19.3], [5.91, 1.085, 24.508], [4.897, 8.101, 20.92], [10.029, 2.62, 18.961], [8.855, 4.38, 18.707], [4.888, 6.337, 19.004], [8.679, 9.832, 22.755], [0.705, 9.831, 22.565], [5.954, 9.831, 22.555], [8.955, 8.357, 18.821], [9.79, 4.585, 23.04], [2.912, 8.277, 17.35], [2.99, 0.199, 14.021], [10.066, 4.506, 20.739], [0.701, 5.84, 11.663], [2.338, 10.099, 11.8], [7.824, 0.117, 13.332], [7.329, 7.979, 13.65], [8.256, 8.308, 16.992], [5.66, 5.023, 16.587], [8.49, 6.329, 15.274], [7.239, 7.772, 15.509], [6.254, 9.561, 15.444], [4.908, 2.786, 19.026], [9.636, 4.504, 16.857], [5.24, 1.429, 13.734], [4.672, 6.739, 12.863], [2.617, 3.664, 14.464], [5.067, 0.009, 11.562], [4.113, 4.529, 17.29], [7.311, 7.954, 20.092], [0.879, 3.99, 14.825], [10.226, 5.548, 15.38], [6.589, 0.61, 14.557], [1.408, 7.862, 12.087], [7.594, 2.61, 18.873], [7.516, -0.345, 18.938], [5.708, 6.809, 15.974], [3.617, 0.949, 12.379], [8.685, 1.142, 19.516], [0.082, 6.104, 13.481]]}, "run_times": ["melt and quench of 2 cells with the learned potential PET-MAD, 64 runs (174 atoms): 3,138 to 5,772 s each on 4 vCPUs (AMD EPYC, Intel Xeon).", "r²SCAN relaxation, 128 runs (174 atoms): 139 to 947 s each on 16 vCPUs (AMD EPYC, Intel Xeon).", "HSE06 single point, 4 runs (174 atoms): 534 to 1,585 s each on 16 vCPUs (AMD EPYC, Intel Xeon)."]}